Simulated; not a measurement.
{"formula": "SrEuTiO4", "space_group": "I4mm", "property": "Bader charges", "method": {"name": "r²SCAN, with Bader's analysis of the density", "program": "our DFT code", "known_error": "In our tests on over 100 crystals, our DFT code's and VASP's mean charges of an element differed by 0.01 e in the median, and by about 0.3 e at most, in perchlorates, where our DFT code's match a calculation with all the electrons."}, "notes": ["Sites are numbered by element in the order of the structure's list, and are given only where an element's atoms differ by 0.05 e or more.", "A Bader charge is not an oxidation state: in a salt it's usually smaller, and in an alloy it also counts how the atoms share the space.", "Our own script averages the atoms' charges, and gives any maximum of the density on a bond between two like atoms of a non-metal or metalloid to those atoms.", "The remaining notes are on the crystal's structure and ground state.", "r²SCAN can make the volume of a compound of divalent Eu 5% too small.", "r²SCAN puts europium's filled 4f states too high, so the real gap may be much wider than r²SCAN's.", "r²SCAN can choose the wrong magnetic order, or give one to a crystal that really has none."], "values": {"mean_charges_e": {"Sr": 1.58, "Eu": 1.67, "Ti": 2.26, "O": -1.38}, "charges_of_unlike_sites_e": {"O1": -1.42, "O2": -1.41, "O3": -1.35}, "mean_basin_volumes_Å3": {"Sr": 16.1, "Eu": 17.4, "Ti": 6.7, "O": 13.4}}, "structure": {"cell": {"a": 3.887, "c": 12.443}, "sites": [["Sr", "2a", 0, 0, 0], ["Eu", "2a", 0, 0, 0.2885], ["Ti", "2a", 0, 0, 0.6454], ["O", "2a", 0, 0, 0.4841], ["O", "2a", 0, 0, 0.8057], ["O", "4b", 0, 0.5, 0.1475]], "relaxed_in": "r²SCAN", "starting_structure": "a calculated one, made by putting other elements into a structure from the Materials Project or the Crystallography Open Database and relaxing it with the learned potential PET-OMat"}, "ground_state": {"method": "r²SCAN", "program": "our DFT code", "energy_above_hull_meV_per_atom": 0, "magnetic_order": "antiferromagnetic"}, "run_times": {"this_property": ["Our DFT code, r²SCAN single point with Bader charges (14 atoms, 512 k-points, spin-polarised): 46 s on 16 vCPUs (AMD EPYC)."]}}